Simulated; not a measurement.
{"property": "XPS core-level shifts at a defect", "host": "germanium", "formula": "Ge", "space_group": "Fd-3m", "defect": "Hf on a site of Ge", "symbol": "Hf_Ge(0)", "charge": 0, "series": ["Core-level shifts of the host's atoms around a guest on a site of Ge in germanium"], "method": "Every value is calculated by DFT, and not measured, in the plane-wave PAW program VASP 6.6.1. The cell has 216 sites, on the measured lattice (at 298 K, doi:10.1107/S0021889875010965), with one mean-value k-point, a cutoff of 410 eV, a finer grid for the density than usual and the PAW files Ge_GW and Hf_sv_GW. The Ge that gets a hole has Ge_d_GW instead, whose d shell is in the valence, both with the hole and without, but not in the relaxation or the table of atoms. The start is the lowest state of this charge in an earlier search of many sites, shapes and spins, in r²SCAN and HSE06. Its relaxation is in the meta-GGA r²SCAN, as a closed shell. That state's bonds, charges and core levels are used to choose at most three atoms, within 5.5 Å of the defect. On that structure, r²SCAN, the screened hybrid HSE06 and the GGA PBEsol give each one's binding energy as the difference of two total energies (ΔSCF), without and with a whole core hole. Its electron leaves the cell, the valence electrons relax, and the atoms and the other core electrons are held. The hole has no spin, and there is no spin–orbit coupling. Such an energy holds a constant of the PAW file, so only its shift is given, from a reference in the same supercell. Our own code aligns each cell with the perfect one by its far atoms' core levels, and takes out the potential of a charged defect's images, as Kumagai and Oba's point charges (Phys. Rev. B 89, 195205) in the crystal's calculated static permittivity. Bader charges are from critic2, with the smooth valence density summed in the whole density's basins, so they can differ from all-electron ones. The warm-ups start from neutral atoms' density, which in a charged cell draws a harmless warning from VASP's mixer (BRMIX).", "definitions": "A positive shift is to a higher binding energy. It's that between two peaks of one sample, with one Fermi level, in the limit of few defects. A defect that moves the Fermi level also moves all the peaks together, which isn't counted. A charged defect's own potential is counted, with no screening by free carriers or by a nearby defect of the other sign. The initial-state part is from the Kohn–Sham core level in the ground state, and the screening part is the rest, which is negative where the electrons screen the hole better than at the reference. The final state is the one that an SCF with a closed shell reached, and there are no satellites, widths or intensities. Few atoms lie beside a dilute defect, so a shift doesn't show that its peak could be seen. A small v is a vacancy.", "lab_check": "This method missed its lab check, whose mark was a mean miss of 25%. On 36 shifts of a host's atom with one or two known bonds changed, r²SCAN's mean miss was 0.63 eV, or 56% of the measured shifts' mean size (59% in HSE06 and 52% in PBEsol). Of the 34 that were measured at 0.3 eV or more, it gave 33 the right sign and 1 almost no shift, but it gave the smaller shift of Si–H in silicon the wrong sign. All are lines of O, C, Si, Ge or As, so no metal's line was checked, and none was measured at a lone defect in a bulk crystal. They are of the same bond at a surface, at an interface or in a film, where its strain, screening and charge differ. Our shift was too large in 13 of the 14 where our defect was charged (mostly O–H), and too small in 15 of the 22 where it was neutral. On 6 shifts between two forms of a guest, mostly in heavily doped or implanted samples, r²SCAN's mean miss was 2.55 eV (89%), with every sign right. Most of that miss is from two shifts in SiO₂ between forms of opposite charge, which it made about 2.5 times too large.", "known_error": "In our tests in r²SCAN, a cell about twice as large moved 35 shifts at 16 charged defects by a mean 0.02 eV (1.5% of their mean size) and at most 0.08, and 12 shifts at 6 neutral ones by a mean 0.04 eV (6%) and at most 0.15, at a deep defect in silicon. A cutoff of 600 eV with harder PAW files for the light elements moved 20 shifts by a mean 0.01 eV (0.7%). Like atoms' core levels in the perfect cells differ by up to 0.04 eV, and mostly by under 0.01, so a shift of under 0.1 eV means little. Searching 47 defects again, with three times the random moves, found a state that was over 0.1 eV lower at 5 of their 154 stable charges (3%), all in oxides.", "notes": ["Hf's own line isn't given, as this defect is the reference for Hf's other forms in this crystal.", "With one k-point, atoms that should be alike beside a deep defect in silicon can differ in their places and shifts, and the most shifted of them is the one given. This host's narrow gap probably gives it the same error."], "lines": [{"line": "Ge 2p", "atom": "Ge5", "which": "the Ge whose bonds the defect changes most, or one of several such, which is on or near a site of its own, 2.6 Å from the nearest part of the defect", "neighbours_in_r²SCAN": "3 Ge at 2.44 Å and 1 Hf at 2.60 Å", "Bader_charge_in_r²SCAN_e": -0.41, "against": "the line of Ge in the perfect crystal", "shift_eV": {"r²SCAN": -0.52, "HSE06": -0.52, "PBEsol": -0.49}, "agreement_between_methods": "The three methods agree on the sign. They span 0.03 eV, or 6% of their mean size.", "parts_in_r²SCAN_eV": {"initial_state": -0.49, "screening": -0.03}, "alignment_and_images_included_in_r²SCAN_eV": 0.03, "reference_sites_in_r²SCAN": [{"neighbours": "4 Ge at 2.45 Å", "Bader_charge_e": 0.0}]}], "structure_in_r²SCAN": {"shape": "One Hf lies on a 4-fold site of Ge, with 4 Ge at 2.59 to 2.60 Å.", "largest_force_eV_per_Å": 0.02, "triplet_above_the_closed_shell_at_this_structure_and_k_point_eV": 0.73, "primitive_cell_Å": ["0.0000 2.8289 -2.8289", "-2.8285 -2.8288 0.0000", "0.0000 2.8289 2.8289"], "supercell_matrix": [[3, 6, 3], [3, 0, 3], [3, 0, -3]], "nearest_image_Å": 17}, "run_times": ["r²SCAN relaxation in VASP, with core levels and a triplet's single point (216 atoms): 1,297 s on 16 vCPUs (AMD EPYC).", "r²SCAN relaxation of the perfect cell in VASP, with core levels (216 atoms): 403 s on 16 vCPUs (AMD EPYC).", "r²SCAN single point in VASP, and its Bader charges in critic2, 2 runs (216 atoms): 849 to 897 s each on 16 vCPUs (AMD EPYC).", "r²SCAN single points without a core hole and with each, in VASP, from a semilocal warm-up, 2 runs (216 atoms): 796 to 1,184 s each on 16 vCPUs (AMD EPYC).", "HSE06 single point without a core hole, in VASP, from a semilocal warm-up, 3 runs (216 atoms): 1,335 to 2,513 s each on 16 vCPUs (AMD EPYC, Intel Xeon).", "HSE06 single point with a core hole, in VASP, from a semilocal warm-up, 2 runs (216 atoms): 1,995 to 2,373 s each on 16 vCPUs (AMD EPYC).", "PBEsol single points without a core hole and with each, in VASP, from a semilocal warm-up, 2 runs (216 atoms): 379 to 759 s each on 16 vCPUs (AMD EPYC).", "PBEsol single point without a core hole, in VASP, from a semilocal warm-up (216 atoms): 180 s on 16 vCPUs (AMD EPYC)."]}